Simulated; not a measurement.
{"formula": "Ba6Au3Ga", "space_group": "P2_1/m", "property": "Bader charges", "method": {"name": "r²SCAN, with Bader's analysis of the density", "program": "our DFT code", "known_error": "In our tests on over 100 crystals, our DFT code's and VASP's mean charges of an element differed by 0.01 e in the median, and by about 0.3 e at most, in perchlorates, where our DFT code's match a calculation with all the electrons."}, "notes": ["Sites are numbered by element in the order of the structure's list, and are given only where an element's atoms differ by 0.05 e or more.", "A Bader charge is not an oxidation state: in a salt it's usually smaller, and in an alloy it also counts how the atoms share the space.", "Our own script averages the atoms' charges, and gives any maximum of the density on a bond between two like atoms of a non-metal or metalloid to those atoms.", "The values leave out spin–orbit coupling."], "caution": "Some of these results are doubtful; see the notes after them.", "structure": {"cell": {"a": 13.478, "b": 4.726, "c": 13.976, "beta": 109.1}, "sites": [["Ba", "2e", 0.0278, 0.25, 0.388], ["Ba", "2e", 0.1046, 0.25, 0.9414], ["Ba", "2e", 0.3838, 0.25, 0.541], ["Ba", "2e", 0.5758, 0.25, 0.9014], ["Ba", "2e", 0.7008, 0.25, 0.2438], ["Ba", "2e", 0.7615, 0.25, 0.7282], ["Au", "2e", 0.064, 0.25, 0.1654], ["Au", "2e", 0.3415, 0.25, 0.9234], ["Au", "2e", 0.8121, 0.25, 0.4973], ["Ga", "2e", 0.4503, 0.25, 0.2972]], "relaxed_in": "r²SCAN", "starting_structure": "a calculated one from the Alexandria database"}, "values": {"mean_charges_e": null}, "ground_state": {"method": "r²SCAN", "program": "our DFT code", "energy_above_hull_meV_per_atom": 52, "magnetic_order": "antiferromagnetic", "kind_of_order_is_decided_in_this_method": false}, "notes_on_the_results": {"notes": ["A run for this analysis departs from the ground state's: a moment differs by 0.19 μB. So one of the two isn't converged, or they are in different states. For that reason its figures, which follow, don't count as the crystal's values.", "Bader charges, in e, as each element's mean: Ba +1.08, Au −1.58 and Ga −1.75.", "Where an element's atoms differ, their charges by site are: Ba1 +1.03, Ba2 +1.10, Ba3 +1.08, Ba4 +1.11, Ba5 +1.05, Ba6 +1.12, Au1 −1.56, Au2 −1.51 and Au3 −1.66.", "The atoms' regions have mean volumes, in Å³, of: Ba 36.4, Au 49.4 and Ga 53.9.", "The remaining notes are on the crystal's structure and ground state.", "The crystal's relaxation moved far from the starting structure.", "The magnetic order is undecided, since the lowest states are too close to rank with confidence. Only some starts reach its moments, and DFT often gives such a metal moments that the real one lacks, so this one's may not be real."]}, "run_times": {"this_property": ["Our DFT code, r²SCAN single point with Bader charges, 2 runs (40 atoms, 60 k-points, spin-polarised): 18 to 29 min each on 16 vCPUs (Intel Xeon)."]}}